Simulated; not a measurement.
{"formula": "CoNb2S6", "space_group": "P-1", "property": "altermagnetism and spin splitting", "method": {"name": "r²SCAN+rVV10", "program": "dft", "known_error": "Its classing of a given order agreed with a second analysis for all 137 antiferromagnets in our tests, so it is as sure as the calculated order and structure."}, "notes": ["These values belong to the calculated collinear order, which may well not be the real one, and another order would have others.", "The remaining notes are on the crystal's structure and ground state.", "r²SCAN+rVV10 can give a metal moments that are too large, or that the real one lacks, and can choose the wrong order."], "caution": "The crystal's structure or ground state is in some doubt; see the notes after the results.", "values": {"is_altermagnet": false, "largest_spin_moment_within_a_sphere_μB": 1.03}, "structure": {"cell": {"a": 6.145, "b": 6.546, "c": 9.079, "alpha": 101.74, "beta": 95.41, "gamma": 104.41}, "sites": [["Co", "2i", 0.0012, 0.2681, 0.4995], ["Nb", "2i", 0.0802, 0.4533, 0.2092], ["Nb", "2i", 0.0807, 0.9541, 0.2096], ["S", "2i", 0.2103, 0.3484, 0.7247], ["S", "2i", 0.21, 0.8474, 0.7279], ["S", "2i", 0.2218, 0.6878, 0.037], ["S", "2i", 0.2242, 0.1876, 0.0363], ["S", "2i", 0.2967, 0.8013, 0.3854], ["S", "2i", 0.3008, 0.3029, 0.382]], "relaxed_in": "r²SCAN+rVV10", "starting_structure": "a calculated one from the Open Quantum Materials Database"}, "ground_state": {"method": "r²SCAN+rVV10", "program": "dft", "energy_above_hull_meV_per_atom": 76, "magnetic_order": "antiferromagnetic", "kind_of_order_is_decided_in_this_method": false}, "notes_on_the_results": {"notes": ["In the calculated order, spins are parallel out to 3.04 Å, and opposed in all of the Co–Co pairs at 3.51 Å. The real crystal's pattern can be another.", "It isn't an altermagnet, since a translation takes one spin's atoms to the other's, which makes the two spins' bands the same at every k-point. None of the orders that were searched is one.", "The remaining notes are on the crystal's structure and ground state.", "The crystal's relaxation began in space group C2/m with 9 atoms in the primitive cell, and didn't keep that symmetry.", "The magnetic order is undecided, since the lowest states are too close to rank with confidence.", "Against the structure on which the magnetic orders were first compared, the lowest one's relaxation strains the crystal by up to 1.5% and shifts atoms by up to 0.12 Å.", "The ground state's bands, in r²SCAN+rVV10, touch or overlap only slightly, and that functional can close a real gap."]}}